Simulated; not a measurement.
{"formula": "RhSe2", "space_group": "Pa-3", "property": "the band gap in LAK, TASK, mTASK or HLE17, semilocal stand-ins for a hybrid", "method": {"name": "a meta-GGA made for gaps, starting from the crystal as relaxed in r²SCAN", "program": "VASP 6.6.1", "settings": {"functional": "mTASK"}, "run_in": "mTASK", "in_general": "Each meta-GGA is self-consistent on the ground state's structure and magnetic order, without spin–orbit coupling. Against measured gaps, our mean signed errors for s–p semiconductors and for insulators over 4.5 eV were: TASK +0.1 and −0.5 eV, mTASK +0.4 and +0.5, LAK −0.2 and −2.4, HLE17 −0.3 and −1.7, and r²SCAN −0.6 and −2.5. All were low for oxides with empty d shells, and TASK averaged −0.7 in oxides and fluorides. VASP gives the levels, and our own scripts find the band edges. Any check in GPAW calls Libxc through a wrapper of our own for LAK and HLE17, and makes some of its PAW files afresh."}, "values": {"band_gap_in_mTASK_in_eV": 0, "excess_of_the_least_direct_gap_over_the_band_gap_in_mTASK_in_eV": null}, "structure": {"cell": {"a": 6.049}, "sites": [["Rh", "4a", 0, 0, 0], ["Se", "8c", 0.3778, 0.3778, 0.3778]], "relaxed_in": "r²SCAN", "starting_structure": "a calculated one from the Materials Project"}, "notes_on_the_results": {"notes": ["Band gap in mTASK, by VASP, on the structure that r²SCAN gave: none, so it is a metal. It was run without spin, as the ground state has no moments, so a gap that needs moments, as a Mott insulator's does, would be missed.", "Band gap in r²SCAN itself, by our DFT code in the ground state: none, so it is a metal."]}, "run_times": {"this_calculation": ["VASP, mTASK ground state and band-edge search (12 atoms, 5×5×5 k-mesh): 3.8 min on 16 vCPUs (AMD EPYC)."]}}